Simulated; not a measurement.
{"formula": "WFeGe", "space_group": "F-43m", "property": "elastic stiffness", "method": {"name": "r²SCAN, from the stresses under strains of about 1% with the atoms relaxed, at 0 K", "program": "dft", "known_error": "In our tests of r²SCAN on semiconductors and insulators without moments, the bulk modulus was typically 6% from the measured one (167 crystals), and the shear modulus 4%, mostly too high (57). The strained cells have tetrahedra with Blöchl's correction."}, "notes": ["The constants are the independent ones, in Voigt's notation.", "The first three moduli are a polycrystal's, as Hill's means of Reuss's and Voigt's bounds, and they give the sound speeds and the Debye temperature. The hydrostatic bulk modulus is a single crystal's, in the limit of zero pressure. The minimum conductivity is Cahill's estimate of what vibrations alone would carry in the same solid fully disordered, at high temperature, and isn't the crystal's.", "An elastically stable crystal can still have unstable vibrations.", "The values leave out spin–orbit coupling.", "The remaining notes are on the crystal's structure and ground state.", "r²SCAN puts the magnetic metals Cr, Fe and Co too low in energy beside many of their compounds, so one that has been made can seem unstable, most of all where that element is among its competing phases.", "In an intermetallic compound, boride, carbide or silicide of a transition metal, the gap in r²SCAN can be too wide as well as too narrow."], "values": {"bulk_modulus_GPa": 235, "shear_modulus_GPa": 119, "young_modulus_GPa": 305, "poisson_ratio": 0.28, "elastically_stable": true, "elastic_constants_GPa": {"C11": 391, "C12": 157, "C44": 120}, "density_g_per_cm3": 11.9, "hydrostatic_bulk_modulus_GPa": 235, "bulk_modulus_bounds_GPa": [235, 235], "shear_modulus_bounds_GPa": [119, 119], "universal_anisotropy_index": 0.0, "bulk_over_shear_modulus": 1.97, "young_moduli_along_x_y_z_GPa": [301, 301, 301], "linear_compressibilities_along_x_y_z_per_TPa": [1.42, 1.42, 1.42], "longitudinal_sound_speed_km_per_s": 5.76, "transverse_sound_speed_km_per_s": 3.16, "mean_sound_speed_km_per_s": 3.53, "debye_temperature_K": 430, "minimum_lattice_thermal_conductivity_W_per_m_K": 1.1}, "structure": {"cell": {"a": 5.589}, "sites": [["W", "4a", 0, 0, 0], ["Fe", "4c", 0.25, 0.25, 0.25], ["Ge", "4b", 0.5, 0.5, 0.5]], "relaxed_in": "r²SCAN", "starting_structure": "a calculated one from the Open Quantum Materials Database"}, "ground_state": {"method": "r²SCAN", "program": "dft", "energy_above_hull_meV_per_atom": 75, "magnetic_order": "none"}, "run_times": {"this_property": ["r²SCAN relaxation in a fixed cell for the elastic constants, 2 runs (3 atoms, 19×19×19 k-mesh): 8 s (3 steps) and 28 s (4 steps) on 16 vCPUs."]}}